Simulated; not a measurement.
{"formula": "ZnTiO3", "space_group": "R-3", "property": "point defect", "of": {"defect": "Ce on Zn's site"}, "method": {"name": "HSE06 supercell at one k-point, with the atoms relaxed from where r²SCAN left them after a search in PBEsol, and corrected for its size, with r²SCAN's changes of energy in a larger supercell of 190 atoms", "program": "VASP 6.6.1, with our DFT code for the band gap and the permittivities, and pydefect 0.10.1 for the correction", "known_error": "Levels of a 4f shell weren't checked against measurement, but in r²SCAN Eu's lay 1.1 and 2.9 eV nearer the valence band, in two crystals, than an empirical model of spectra puts them; those tests had no larger supercell and no relaxation in the hybrid."}, "notes": ["Charges from +2 to −2 were calculated, in a supercell of 80 atoms whose images lie 10.1 Å apart. There, at one mean-value k-point, away from Γ, VASP relaxed 23 defect structures with PBEsol, and then, with r²SCAN, the best at each charge that the defect held. A relaxation stops, often at its first step in the second functional, once it is predicted to gain under 4 meV more in the first or 8 meV in the second, and that gain is counted. One that runs out of steps may have up to 50 meV left. The size correction (after Kumagai and Oba) uses a static permittivity of 20 to 26 by axis.", "The remaining notes are on the crystal's structure and ground state.", "In a wide-gap oxide of Ti, V, Nb, Ta, Mo or W, the gap in r²SCAN is typically 0 to 15% below the measured edge of absorption, by our tests."], "caution": "Some of these results are doubtful; see the notes after them.", "values": {"stable_charges": null, "transition_levels": null}, "structure": {"cell": {"a": 5.071, "c": 13.874}, "sites": [["Zn", "6c", 0, 0, 0.1395], ["Ti", "6c", 0, 0, 0.3542], ["O", "18f", 0.0163, 0.3702, 0.9209]], "relaxed_in": "r²SCAN", "starting_structure": "a calculated one from the Materials Project"}, "ground_state": {"method": "r²SCAN", "program": "our DFT code", "energy_above_hull_meV_per_atom": 9, "magnetic_order": "none"}, "notes_on_the_results": {"notes": ["VASP then relaxed the perfect cell and three of the defect's structures in HSE06, on the same lattice. The perfect cell's atoms moved by up to 0.02 Å, which gained 0.14 eV, and the defect's structures were given the same moves beforehand. The valence-band top is the perfect cell's highest level, moved by r²SCAN's step from its k-point to the true top. The gap of 4.88 eV is HSE06's by our DFT code on r²SCAN's structure, plus the 0.11 eV by which relaxing widened it at the cell's k-point.", "With r²SCAN, VASP also relaxed the states that are stable or nearly so in a larger supercell, of 190 atoms whose images lie 13.6 Å apart, and corrected them likewise. That changed their energies by 0.00 eV at +2, −0.06 eV at +1 and −0.01 eV at 0. HSE06 wasn't run in that cell, and its energies at those charges are given the same changes.", "Its levels in HSE06 aren't settled, since not every run finished soundly.", "Counting from the valence-band top, the study from r²SCAN's energies, in HSE06's gap of 4.77 eV on r²SCAN's structure, has (+2/+1) at 2.93 eV; (+1/0) at 4.56 eV.", "These further numbers aren't settled. By HSE06's own states, at +2 and +1, (+2/+1) lies 2.16 eV below the conduction-band bottom.", "The remaining notes are on the crystal's structure and ground state.", "Only estimates put some other structures of this formula higher, so one may still be lower. They rest partly on a stored DFT result in our DFT code's r²SCAN, and partly on structures that a learned potential relaxed, and DFT didn't."]}, "run_times": {"this_property": ["Our DFT code, r²SCAN single point (10 atoms, 98 k-points): 4 s on 4 vCPUs (AMD EPYC 9R14).", "Our DFT code, HSE06 single point with band energies (10 atoms, 4×4×4 k-mesh, bands at 4 k-points): 33 s on 16 vCPUs (AMD EPYC).", "Our DFT code, r²SCAN single point with band energies (10 atoms, 6×6×6 k-mesh, bands at 4 k-points): 7 s on 4 vCPUs (AMD EPYC).", "Our DFT code, r²SCAN DFPT Γ-point phonons, permittivity and Born charges with their ground state (10 atoms, 98 k-points, further k-points of its own for the field's response): 13 s on 16 vCPUs (AMD EPYC).", "pydefect, finite-size charge corrections, 22 runs: 2 to 3 s each on 4 vCPUs, summing to 46 s.", "Its runs, timed or not, include those on the perfect crystal, and the semilocal search for the defect's structures."]}}